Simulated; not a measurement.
{"formula": "MgBe2TeO6", "space_group": "C2/c", "property": "band gap", "method": {"name": "HSE06, without phonons or spin–orbit coupling, but for the values that name the coupling", "program": "dft", "known_error": "In our tests on crystals other than halides to which it gave 4 to 6 eV, HSE06 missed 14 measured band gaps by 0.4 eV on average, nearly always too narrow, and 28 edges of absorption by as much, either way."}, "notes": ["HSE06's band edges were sought on its k-mesh, at points where the ground state's bands lie at or near their edges, and where its own levels pointed to a narrower gap. So a place that symmetry doesn't fix is usually taken from those bands, and is only rough.", "The change that spin–orbit coupling makes to the gap is from HSE06 made self-consistent with it.", "Coordinates of k are in the reciprocal axes of the conventional cell."], "values": {"band_gap_eV": 4.35, "gap_type": "indirect", "valence_top_at": "zone-boundary point k = (1, 0, 0)", "conduction_bottom_at": "Γ", "least_direct_gap_eV": 4.82, "least_direct_gap_at": "near k = (0, 0.11, 0)", "band_gap_with_spin_orbit_eV": 4.35, "least_direct_gap_with_spin_orbit_eV": 4.82}, "structure": {"cell": {"a": 9.799, "b": 8.363, "c": 5.396, "beta": 113.57}, "sites": [["Mg", "4e", 0, 0.0981, 0.25], ["Be", "8f", 0.2034, 0.4255, 0.1578], ["Te", "4e", 0, 0.7253, 0.25], ["O", "8f", 0.1004, 0.2692, 0.1291], ["O", "8f", 0.1172, 0.0988, 0.6855], ["O", "8f", 0.1522, 0.4367, 0.8151]], "relaxed_in": "r²SCAN", "starting_structure": "a calculated one from the Alexandria database"}, "ground_state": {"method": "r²SCAN", "program": "dft", "energy_above_hull_meV_per_atom": 66, "band_gap_eV": 3.14, "band_gap_with_spin_orbit_eV": 3.15, "magnetic_order": "none"}, "run_times": {"this_property": ["HSE06 single point with band energies, 2 runs (20 atoms): 18 s (30 k-points, bands at 5 k-points) and 27 s (3×3×3 k-mesh, bands at 2 k-points) on 16 vCPUs (Intel Xeon).", "HSE06+SOC single point with band energies (20 atoms, 3×3×3 k-mesh, bands at 2 k-points): 2.3 min on 16 vCPUs (Intel Xeon).", "Together these used 49 vCPU-minutes."]}}